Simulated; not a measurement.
{"material": "amorphous Zr₇₇Al₁₂Ti₁₁ oxide", "family": "amorphous high-κ oxides", "design": {"base": "Zr", "second": "Ti", "second_percent": 11, "third": "Al", "third_percent": 12, "fourth": null, "fourth_percent": 0, "nitrogen": 0}, "nominal_atomic_percent": {"Al": 4.08, "O": 65.99, "Ti": 3.74, "Zr": 26.19}, "method": "One cell of this glass, which learned potentials quenched from the melt and DFT then relaxed. One cell's values scatter about the glass's. Springs kept the hot anions from pairing. So fast a quench leaves more disorder than a real glass has, and the composition may really crystallise or unmix. VASP then calculated the cells in r²SCAN+rVV10 at one k-point, without spin. A learned potential proposes how the ions follow a strain or a field, and directions in which it slides are pinned. That can leave one cell's modulus a fifth too high. The moduli are Voigt's averages, an upper bound. Neighbours are counted within 1.32 times the cation's usual distance to its three nearest anions, and their means are over the cations. The mean bond length averages each kind of bond's median. The formation energy is from the elements' crystals and molecules, with no correction. The electrons' responses are plain r²SCAN's. The spectrum is of independent electrons on a finer mesh, with the empty bands raised by HSE06's shift. Tauc's line is fitted where α is 30,000 to 200,000 per cm, and no gap is given where it ends well below the cells' lowest transitions. The index is at 633 nm, from ε∞ in a finite field, with that spectrum's dispersion.", "check_against_measurements": {"summary": "Against measurements on dense films and bulk glasses of oxides and oxynitrides, this method's mean error, and its root-mean-square error in a change, were: density 1% low and 5% (45 cases); Young's modulus 18% low and 21% (29 cases); index 1% high and 3% (34 cases); dielectric constant κ 3% low and 37% (76 cases); Tauc gap 13% low and 23% (31 cases, and 1 with no value). Over amorphous materials of all sorts, they were 1% high and 2% for 50 bond lengths, and 1% high and 13% for 53 coordination numbers. No formation energy or thermal conductivity was compared.", "properties": {"density": {"bar": "met", "least_change_taken_as_resolved": "12%"}, "Young's modulus": {"bar": "missed, with an error in a change of 21% (23% among films), against a bar of 11% and 64% for predicting no change", "least_change_taken_as_resolved": "26%"}, "refractive index": {"bar": "missed, with an error in a change of 4.1% among films, against a bar of 3.5% and 19% for predicting no change", "least_change_taken_as_resolved": "7%"}, "dielectric constant κ": {"bar": "missed, with an error in a change of 37% (45% among films), against a bar of 15% and 90% for predicting no change", "least_change_taken_as_resolved": "57%"}, "Tauc gap": {"bar": "missed, with an error in a change of 23%, against a bar of 9% and 39% for predicting no change", "least_change_taken_as_resolved": "26%"}, "mean bond length": {"bar": "missed, with an error in a change of 2.7% among films, against a bar of 2% and 22% for predicting no change", "least_change_taken_as_resolved": "4%"}, "mean coordination number": {"bar": "missed, with an error in a change of 13% (15% among films), against a bar of 10% and 69% for predicting no change", "least_change_taken_as_resolved": "17%"}}}, "known_limit": "In the comparison with measurements, five of nine films with much La or Zr had a calculated κ of 1.6 to 1.8 times the measured one, though two of LaLuO₃ had a third too little. So a rise in κ that comes from adding either may not be real.", "atoms_in_the_cell": {"Al": 4, "O": 66, "Ti": 4, "Zr": 26}, "density_g_per_cm3": 4.978, "youngs_modulus_gpa": 116.711, "mean_coordination": 6.118, "mean_bond_length_angstrom": 2.074, "formation_energy_ev_per_atom": -3.564, "bulk_modulus_gpa": 108.111, "shear_modulus_gpa": 44.206, "failures": [], "structure_from_the_learned_potential": {"cubic_cell_side_angstrom": 10.746, "positions_angstrom": {"Al": [[4.895, 10.29, 3.87], [3.641, 5.51, 1.016], [9.407, 0.45, 8.589], [1.102, 3.633, 0.579]], "O": [[8.445, 2.187, 6.312], [5.682, 6.942, 8.575], [2.722, 6.613, 10.72], [9.668, 5.71, 8.172], [4.333, 1.207, 4.171], [0.217, 5.012, 10.629], [8.608, 7.886, 9.44], [8.282, 4.747, 1.136], [3.394, 9.336, 3.9], [9.701, 7.408, 5.549], [2.012, 0.188, 9.291], [8.242, 1.303, 1.744], [7.191, 7.841, 6.611], [10.523, 10.179, 1.75], [3.185, 8.279, 8.45], [8.425, 6.826, 3.282], [10.723, 5.109, 2.576], [2.256, 4.578, 1.587], [4.747, 8.559, 0.467], [6.356, 6.151, 4.63], [10.033, 10.517, 10.109], [2.292, 2.461, 10.66], [2.716, 7.262, 2.439], [7.894, 10.369, 7.868], [6.483, 2.296, 0.361], [2.276, 2.986, 3.996], [8.789, 9.931, 4.99], [5.368, 3.465, 5.297], [8.326, 4.169, 9.531], [4.849, 5.585, 2.29], [9.13, 4.517, 4.519], [10.208, 7.402, 0.554], [7.368, 4.508, 6.811], [0.865, 1.652, 5.633], [4.409, 2.721, 1.82], [2.015, 0.578, 2.33], [5.319, 9.857, 8.682], [7.194, 7.219, 0.832], [5.915, 7.989, 3.07], [8.113, 9.363, 2.379], [5.137, 2.641, 9.071], [6.132, 9.797, 5.02], [2.008, 5.747, 8.02], [8.196, 1.681, 9.27], [4.538, 4.966, 7.471], [0.809, 5.527, 4.943], [0.327, 7.666, 3.025], [1.433, 7.923, 6.326], [6.569, 3.714, 3.034], [2.575, 10.455, 6.339], [0.001, 3.954, 6.676], [5.89, 1.288, 7.155], [10.525, 10.344, 7.391], [5.615, 10.514, 2.282], [0.666, 10.141, 4.215], [2.811, 2.493, 7.269], [2.029, 9.422, 0.609], [7.166, 9.806, 10.574], [10.583, 2.369, 0.663], [10.473, 1.966, 8.405], [4.268, 4.609, 10.382], [4.322, 7.616, 5.921], [4.463, 0.725, 10.532], [7.343, 1.439, 4.159], [10.164, 2.06, 3.533], [3.535, 5.375, 4.541]], "Ti": [[10.149, 6.24, 3.884], [4.162, 2.667, 10.73], [3.048, 8.7, 6.682], [6.261, 8.863, 1.34]], "Zr": [[9.087, 9.109, 0.534], [6.257, 1.699, 2.286], [7.485, 3.496, 4.916], [7.524, 8.173, 4.539], [3.605, 9.684, 9.967], [7.287, 0.44, 6.027], [4.643, 2.976, 7.159], [10.635, 9.205, 5.798], [6.051, 6.065, 6.644], [6.932, 8.538, 8.583], [2.278, 0.942, 4.315], [1.022, 6.382, 1.391], [1.714, 9.18, 2.594], [6.993, 5.786, 2.304], [9.323, 0.336, 3.198], [9.097, 3.531, 7.783], [1.024, 0.588, 0.358], [9.142, 5.978, 10.148], [3.662, 6.174, 8.953], [0.457, 5.987, 6.891], [0.31, 3.448, 4.682], [6.238, 0.896, 9.295], [1.389, 1.162, 7.557], [4.172, 7.083, 3.859], [4.153, 3.756, 3.659], [8.532, 2.815, 0.334]]}}, "structure_relaxed_by_dft": {"cubic_cell_side_angstrom": 10.753, "positions_angstrom": {"Al": [[4.904, 10.298, 3.881], [3.651, 5.496, 1.012], [9.413, 0.447, 8.606], [1.106, 3.631, 0.566]], "O": [[8.446, 2.19, 6.316], [5.682, 6.947, 8.576], [2.737, 6.611, 10.734], [9.684, 5.726, 8.177], [4.336, 1.204, 4.183], [0.229, 5.018, 10.639], [8.591, 7.886, 9.463], [8.282, 4.77, 1.119], [3.397, 9.354, 3.893], [9.684, 7.435, 5.523], [2.012, 0.185, 9.298], [8.243, 1.298, 1.745], [7.182, 7.842, 6.607], [10.528, 10.184, 1.756], [3.188, 8.275, 8.459], [8.438, 6.836, 3.262], [10.737, 5.108, 2.58], [2.261, 4.576, 1.585], [4.745, 8.566, 0.475], [6.385, 6.137, 4.619], [10.037, 10.51, 10.119], [2.291, 2.457, 10.667], [2.704, 7.278, 2.442], [7.901, 10.376, 7.885], [6.477, 2.292, 0.36], [2.279, 2.989, 3.999], [8.802, 9.948, 5.002], [5.377, 3.479, 5.287], [8.353, 4.16, 9.53], [4.844, 5.592, 2.294], [9.138, 4.531, 4.53], [10.224, 7.408, 0.542], [7.371, 4.512, 6.813], [0.873, 1.658, 5.639], [4.422, 2.736, 1.828], [2.01, 0.591, 2.327], [5.318, 9.858, 8.695], [7.198, 7.25, 0.852], [5.923, 7.994, 3.081], [8.126, 9.369, 2.397], [5.132, 2.624, 9.077], [6.15, 9.81, 5.016], [2.02, 5.739, 8.035], [8.2, 1.661, 9.303], [4.551, 4.962, 7.476], [0.803, 5.542, 4.947], [0.316, 7.669, 3.012], [1.42, 7.924, 6.354], [6.604, 3.721, 3.021], [2.557, 10.445, 6.342], [0.015, 3.955, 6.682], [5.898, 1.275, 7.16], [10.525, 10.36, 7.398], [5.631, 10.526, 2.294], [0.664, 10.15, 4.216], [2.832, 2.485, 7.263], [2.022, 9.429, 0.612], [7.163, 9.814, 10.589], [10.585, 2.38, 0.661], [10.475, 1.963, 8.405], [4.27, 4.598, 10.383], [4.316, 7.628, 5.912], [4.454, 0.721, 10.549], [7.345, 1.443, 4.163], [10.163, 2.07, 3.549], [3.535, 5.395, 4.544]], "Ti": [[10.152, 6.244, 3.88], [4.171, 2.653, 10.74], [3.045, 8.696, 6.696], [6.26, 8.87, 1.343]], "Zr": [[9.087, 9.105, 0.543], [6.262, 1.705, 2.297], [7.493, 3.504, 4.911], [7.551, 8.178, 4.542], [3.598, 9.687, 9.977], [7.304, 0.443, 6.032], [4.667, 2.968, 7.16], [10.643, 9.22, 5.808], [6.045, 6.067, 6.629], [6.928, 8.545, 8.583], [2.277, 0.935, 4.315], [1.028, 6.388, 1.385], [1.7, 9.19, 2.59], [6.996, 5.789, 2.317], [9.327, 0.34, 3.198], [9.108, 3.548, 7.772], [1.012, 0.591, 0.355], [9.152, 5.981, 10.155], [3.681, 6.167, 8.963], [0.472, 5.986, 6.901], [0.319, 3.456, 4.678], [6.249, 0.889, 9.307], [1.394, 1.168, 7.563], [4.16, 7.102, 3.845], [4.136, 3.767, 3.663], [8.526, 2.82, 0.337]]}}, "run_times": ["melt and quench on the learned potential PET-MAD-S 1.6 (with VASP's single points, to correct its pressure), 6 runs (97 to 100 atoms): 4,218 to 11,556 s each on 4 vCPUs (AMD EPYC, Intel Xeon).", "r²SCAN+rVV10 relaxation in VASP, 6 runs (97 to 100 atoms): 333 to 1,031 s each on 16 vCPUs (AMD EPYC, Intel Xeon).", "r²SCAN response to a field in VASP, 4 runs (97 to 100 atoms): 1,311 to 2,063 s each on 16 vCPUs (AMD EPYC).", "r²SCAN+rVV10 force constants in VASP, 4 runs (97 to 100 atoms): 456 to 852 s each on 16 vCPUs (AMD EPYC, Intel Xeon).", "r²SCAN+rVV10 elastic constants in VASP, 6 runs (97 to 100 atoms): 787 to 1,292 s each on 16 vCPUs (AMD EPYC, Intel Xeon).", "HSE06 levels in VASP, 4 runs (97 to 100 atoms): 191 to 295 s each on 16 vCPUs (AMD EPYC, Intel Xeon).", "r²SCAN optical spectrum in VASP, 4 runs (97 to 100 atoms): 768 to 1,316 s each on 16 vCPUs (AMD EPYC)."]}